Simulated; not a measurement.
{"formula": "Co0.5Zn0.5Pt", "space_group": "P4/mmm", "property": "random alloy", "of": {"alloy": "Co1-xZnxPt", "x": 0.5}, "method": {"name": "r²SCAN on a special quasirandom cell of 64 atoms, at 0 K and without the entropy of mixing", "program": "The DFT code, and icet 4.0 for the arrangement", "known_error": "We have no test on such alloys, and in our tests on eight alloys of two metals, the mixing energy missed the measured or fitted one by 17 meV per atom on average, and by 48 in Cu–Au."}, "notes": ["The cell's spins were started in the ferromagnetic order that was found for CoPt. No other start was tried, so a lower state may exist, and a real alloy's spins may be disordered. The mixing energy is taken from each end member's own lowest state, which for PtZn has no moments.", "In our tests on metals, r²SCAN made strong magnets' moments 14% too large on average, and gave moments to many that have no magnetic order, which can also shift a mixing energy.", "Spin–orbit coupling is left out, though it is strong on Pt, and can change or remove the moments, and with them the order and any gap.", "The distances are means over each shared site's 12 nearest atoms.", "The formation energy is relative to ferromagnetic fcc Co (lower in r²SCAN than its usual form), hcp Zn and fcc Pt.", "r²SCAN puts the magnetic metals Cr, Fe and Co too low in energy beside many of their compounds, so one that has been made can seem unstable, most of all where that element is among its competing phases. In our tests, the formation energies of CoSb, Co₂P, Zr₂Co, HfCo₂, FeGe, FeSi and Cr₃Si lay about 0.1 to 0.2 eV per atom above measured ones, but those of Pt's alloys with Cr or Fe (CrPt₃, FePt, FePt₃ and Fe₃Pt) lay about as far below."], "structure": {"cell": {"a": 2.788, "c": 3.566}, "sites": [[{"Co": 0.5, "Zn": 0.5}, "1a", 0, 0, 0], ["Pt", "1d", 0.5, 0.5, 0.5]], "relaxed_in": "r²SCAN", "starting_structure": "one between the relaxed CoPt and PtZn, both begun in the structure of CoPt, which is a measured one from the Crystallography Open Database"}, "values": {"mixing_energy_meV_per_atom": 29.6, "interaction_parameter_eV_per_shared_site": 0.237, "formation_energy_eV_per_atom": -0.354, "net_spin_moment_μB_per_atom": 0.61, "mean_sizes_of_spin_moments_in_atomic_spheres_μB": {"Co": 2.2, "Pt": 0.19}, "density_g_per_cm3": 15.41, "volume_Å3_per_atom": 13.86, "volume_above_vegards_law_percent": 0.7, "mean_nearest_neighbour_distances_Å": {"Co–Co": 2.71, "Co–Zn": 2.81, "Co–Pt": 2.66, "Zn–Zn": 2.82, "Zn–Pt": 2.66}}, "ground_state": {"method": "r²SCAN", "program": "dft", "energy_above_hull_meV_per_atom": 30}, "notes_on_the_results": {"notes": ["The mixing energy takes the end members on the cell's own k-points, and would be 29.5 meV per atom with them on their usual meshes. In our tests on small cells of metals, the k-points left errors of up to 4 meV per atom in the mixing energy.", "The structure is the supercell's average, in CoPt's symmetry, and the atoms lie up to 0.15 Å from its sites. A learned potential took the relaxation's first steps, and DFT finished it."]}, "run_times": {"this_property": ["r²SCAN single point, 15 runs: from 3 s (2 atoms, 2,704 k-points, light settings) to 29 s (4 atoms, 1,600 k-points, spin-polarised, light settings) on 4 vCPUs, summing to 2.8 min.", "r²SCAN single point (8 atoms, 676 k-points, spin-polarised, light settings): 11 s on 16 vCPUs (Intel Xeon).", "r²SCAN relaxation, 6 runs (spin-polarised): from 10 s (4 atoms, 686 k-points, 6 steps) to 31 s (2 atoms, 7,776 k-points, 4 steps) on 4 vCPUs, summing to 1.9 min.", "r²SCAN relaxation (4 atoms, 3,888 k-points, spin-polarised, 5 steps): 15 s on 16 vCPUs (Intel Xeon).", "r²SCAN single point (2 atoms, 2,704 k-points, spin-polarised, light settings): 28 s on 4 vCPUs (Intel Xeon).", "r²SCAN single point with band energies (2 atoms, 7,776 k-points, bands at 643 k-points, spin-polarised): 34 s on 4 vCPUs (Intel Xeon Platinum 8488C).", "r²SCAN single point with density of states (2 atoms, 5,324 k-points, spin-polarised): 14 s on 4 vCPUs (Intel Xeon 6975P-C).", "r²SCAN+SOC single point with density of states (2 atoms, 5,324 k-points): 73 s on 4 vCPUs (AMD EPYC 9R45).", "The learned potential PET-MAD, first guess at the structure, which DFT may not use (2 atoms): 9 s on 4 vCPUs (AMD EPYC).", "r²SCAN single point, 6 runs (2 atoms): from 3 s (288 k-points, spin-polarised) to 22 s (3,840 k-points) on 4 vCPUs, summing to 49 s.", "r²SCAN single point, 2 runs (spin-polarised): 19 s (2 atoms, 3,840 k-points) and 25 min (64 atoms, 120 k-points) on 16 vCPUs (AMD EPYC).", "r²SCAN relaxation, 4 runs (2 atoms): from 4 s (1,134 k-points, 4 steps) to 17 s (7,436 k-points, 6 steps) on 4 vCPUs, summing to 40 s.", "r²SCAN relaxation (64 atoms, 48 k-points, spin-polarised, 5 steps): 34 min on 16 vCPUs (Intel Xeon).", "r²SCAN single point with band energies (2 atoms, 1,536 k-points, bands at 580 k-points): 9 s on 4 vCPUs (Intel Xeon).", "The learned potential PET-OMat, relaxations of the shaken end members, with the choice of their supercell (64 atoms): 19 s on 4 vCPUs (AMD EPYC).", "icet and the learned potential PET-OMat, search for a special quasirandom structure, and its relaxation to start DFT from (64 atoms): 29 s on 4 vCPUs (AMD EPYC).", "Together these used 16 vCPU-hours.", "Of these, the runs added for a random alloy's supercell (methods run: r²SCAN, a learned potential) used 16 vCPU-hours.", "A calculation may also rest on runs that weren't added for it.", "Its runs, timed or not, include those on its pure end members."]}}